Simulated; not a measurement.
{"formula": "NiRhAu2", "space_group": "P4mm", "property": "relaxed structure and formation energy", "method": {"name": "r²SCAN", "program": "dft", "known_error": "On magnetic metals in our tests, it missed measured formation enthalpies by 0.08 eV per atom and volumes by 2% on average. Its competing phases and elements may have used any of our builds. Put on one zero, their energies agreed within 0.13 meV per atom in nine of ten, but about one magnetic run in fifty ended in another state."}, "notes": ["A learned potential took the relaxation's first steps, and DFT finished it. No distortion of lower symmetry was looked for, except any that an order of spins or orbitals brings, so the crystal may be unstable against one.", "The values with spin–orbit coupling rest on a further run, with no atom moved and the spins started along c. All the others leave it out.", "The hull is built from a list of measured and predicted phases of these elements, in the same method. Most of those were relaxed by a learned potential and then loosely by DFT, which in a few left the potential's cell as it was.", "In our tests the cohesive energies of 22 transition metals missed by 0.4 eV per atom on average, and a compound carries its elements' errors in proportion.", "The states at the Fermi level are averaged over about 0.1 eV.", "A label such as Au1 counts that element's sites, in the structure's order.", "The formation energy is relative to ferromagnetic fcc Ni, fcc Rh and fcc Au.", "Our list of phases has no other structure of this formula, so none was compared.", "The magnetic orders were compared without spin–orbit coupling, which is strong on Rh, and can change which is lowest.", "r²SCAN can give a metal moments that are too large, or that the real one lacks, and can choose the wrong order."], "caution": "Some of these results are doubtful; see the notes after them.", "values": {"formation_energy_eV_per_atom": 0.066, "energy_above_hull_meV_per_atom": 66, "cohesive_energy_eV_per_atom": 4.17, "band_gap_eV": 0.0, "states_at_fermi_level_per_eV_per_atom": 0.62, "unenhanced_sommerfeld_coefficient_mJ_per_K2_per_mol_of_atoms": 1.45, "density_g_per_cm3": 15.4, "volume_Å3_per_atom": 14.97, "magnetic_order": "ferromagnetic", "kind_of_order_is_decided_in_this_method": false, "net_moment_μB_per_formula_unit": 1.83, "formation_energy_with_spin_orbit_eV_per_atom": 0.056, "band_gap_with_spin_orbit_eV": 0.0, "states_at_fermi_level_with_spin_orbit_per_eV_per_atom": 0.61, "dimensions_of_bonding": 3, "is_polar": true, "nearest_neighbours_Å": {"Ni–Rh": 2.51, "Ni–Au": 2.69, "Au–Au": 2.8}, "neighbours": {"Ni": "4 Rh at 2.51 Å, 4 Au at 2.69 Å and 4 Ni at 2.80 Å [cuboctahedron]", "Rh": "4 Ni at 2.51 Å, 4 Rh at 2.80 Å and 4 Au at 2.86 Å [cuboctahedron]", "Au1": "8 Au (4 at 2.80 and 4 at 2.98 Å) and 4 Rh at 2.86 Å [cuboctahedron]", "Au2": "4 Ni at 2.69 Å and 8 Au (4 at 2.80 and 4 at 2.98 Å)"}, "lowest_mixture_of_other_formulas": [{"formula": "Au", "share_of_atoms": 0.5}, {"formula": "Ni4Rh", "space_group": "I4/m", "share_of_atoms": 0.312, "formation_energy_eV_per_atom": -0.002, "structure_is_from": "Alexandria"}, {"formula": "Rh", "share_of_atoms": 0.188}], "energy_above_that_mixture_meV_per_atom": 66}, "structure": {"cell": {"a": 2.798, "c": 7.651}, "sites": [["Ni", "1a", 0, 0, 0], ["Rh", "1b", 0.5, 0.5, 0.2016], ["Au", "1a", 0, 0, 0.4711], ["Au", "1b", 0.5, 0.5, 0.7616]], "relaxed_in": "r²SCAN", "before_relaxation": {"source": "a calculated one from the Alexandria database", "space_group": "P4mm", "cell": {"a": 2.822, "c": 7.768}, "sites": [["Ni", "1a", 0, 0, 0], ["Rh", "1b", 0.5, 0.5, 0.2031], ["Au", "1a", 0, 0, 0.4715], ["Au", "1b", 0.5, 0.5, 0.7609]]}}, "notes_on_the_results": {"notes": ["The magnetic order is undecided, since the lowest states are too close to rank with confidence."]}, "run_times": {"relaxation_and_ground_state": ["The learned potential PET-OMat, first guess at the structure, which DFT may not use (4 atoms): 8 s on 4 vCPUs (Intel Xeon).", "r²SCAN single point, 11 runs: from 5 s (4 atoms, 128 k-points, spin-polarised) to 35 s (16 atoms, 192 k-points, spin-polarised, light settings) on 4 vCPUs (AMD EPYC), summing to 3.3 min.", "r²SCAN single point, 5 runs (spin-polarised): from 15 s (8 atoms, 384 k-points, light settings) to 28 s (16 atoms, 192 k-points, light settings) on 16 vCPUs, summing to 1.9 min.", "r²SCAN relaxation (4 atoms, 600 k-points, spin-polarised, 6 steps): 19 s on 4 vCPUs (AMD EPYC).", "r²SCAN relaxation, 3 runs (spin-polarised, 6 steps): from 11 s (8 atoms, 507 k-points) to 24 s (4 atoms, 3,468 k-points) on 16 vCPUs (AMD EPYC), summing to 53 s.", "r²SCAN single point with band energies (4 atoms, 3,468 k-points, bands at 328 k-points, spin-polarised): 15 s on 16 vCPUs (AMD EPYC).", "r²SCAN single point with density of states (4 atoms, 2,250 k-points, spin-polarised): 40 s on 4 vCPUs (AMD EPYC).", "r²SCAN+SOC single point with density of states (4 atoms, 2,250 k-points): 24 s on 16 vCPUs (AMD EPYC).", "Together these used 72 vCPU-minutes."]}}